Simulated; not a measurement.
{"formula": "C16H28CuN4O14", "space_group": "P-1", "property": "effective masses", "method": {"name": "r²SCAN+rVV10 without spin–orbit coupling or phonons, as the bare bands' conductivity masses, averaged over each edge's carriers at 300 K", "program": "The DFT code and BoltzTraP2 26.3.1"}, "notes": ["A carrier's mass is the harmonic mean over directions.", "The distance to the next band is the least at one k-point, among the states within 0.1 eV of the edge.", "A density-of-states mass is that of one band with both spins which would hold as many carriers.", "The moments are held in their order, which a real crystal may have lost at 300 K. Another order, even of nearly the same energy, can halve or double a heavy mass.", "Values are capped at 50 mₑ. A heavier mass is only rough, and the interpolation's noise can make it far too light.", "Coordinates of k are in the reciprocal axes of the conventional cell.", "The remaining notes are on the crystal's structure and ground state.", "r²SCAN binds monovalent Cu in oxides too weakly against divalent Cu and the metal, by about 0.1 eV for each Cu atom in our test against measurement. So it makes Cu₂O unstable against CuO and Cu, though the real one is stable.", "Without a U, the gap in r²SCAN+rVV10 of a compound with moments on an open d shell can be several times too narrow.", "r²SCAN+rVV10 can choose the wrong magnetic order, or give one to a crystal that really has none."], "caution": "Some of these results are doubtful; see the notes after them.", "structure": {"cell": {"a": 6.532, "b": 8.424, "c": 10.877, "alpha": 77.97, "beta": 76.06, "gamma": 67.55}, "sites": [["N", "2i", 0.1428, 0.7481, 0.9803], ["N", "2i", 0.4518, 0.2354, 0.4869], ["H", "2i", 0.099, 0.6094, 0.3791], ["H", "2i", 0.1294, 0.6573, 0.5005], ["H", "2i", 0.1243, 0.8738, 0.2941], ["H", "2i", 0.1311, 0.6899, 0.1747], ["H", "2i", 0.1568, 0.7838, 0.7852], ["H", "2i", 0.2227, 0.0156, 0.2159], ["H", "2i", 0.2781, 0.1415, 0.8499], ["H", "2i", 0.2911, 0.9957, 0.4624], ["H", "2i", 0.3373, 0.9657, 0.621], ["H", "2i", 0.3673, 0.2563, 0.9667], ["H", "2i", 0.3215, 0.2826, 0.4347], ["H", "2i", 0.4099, 0.9409, 0.8787], ["H", "2i", 0.3855, 0.2583, 0.5818], ["H", "2i", 0.4484, 0.69, 0.5532], ["Cu", "1a", 0, 0, 0], ["C", "2i", 0.1731, 0.6356, 0.0866], ["C", "2i", 0.1903, 0.6876, 0.8681], ["C", "2i", 0.2542, 0.4574, 0.0857], ["C", "2i", 0.2692, 0.5115, 0.8589], ["C", "2i", 0.2724, 0.3403, 0.2106], ["C", "2i", 0.2983, 0.4512, 0.7328], ["C", "2i", 0.3049, 0.3947, 0.9698], ["C", "2i", 0.4201, 0.9499, 0.5221], ["O", "2i", 0.0695, 0.7089, 0.422], ["O", "2i", 0.1276, 0.9517, 0.2137], ["O", "2i", 0.1881, 0.4115, 0.3102], ["O", "2i", 0.2803, 0.0384, 0.9145], ["O", "2i", 0.3006, 0.5567, 0.6332], ["O", "2i", 0.3131, 0.2961, 0.7364], ["O", "2i", 0.3668, 0.179, 0.2082]], "relaxed_in": "r²SCAN+rVV10", "starting_structure": "a measured one from the Crystallography Open Database"}, "values": {"electron_mass_mₑ": "over 50", "electron_masses_by_direction_mₑ": {"along b": 27, "at 10° from the normal to the bc plane": "over 50", "normal to the ab plane": "over 50"}, "electron_density_of_states_mass_mₑ": 11, "effective_density_of_conduction_states_at_300_K_per_cm3": 9.1e+20, "conduction_bottom_at": "zone-boundary point k = (0, 0, 0.5)", "distance_to_the_next_conduction_band_of_its_spin_eV": 0.94, "distance_to_the_conduction_bottom_of_the_other_spin_eV": 0.96, "hole_mass_mₑ": 8.6, "hole_masses_by_direction_mₑ": {"at 3° from b": 3.1, "at 3° from the normal to the bc plane": "over 50", "at 9° from the normal to the ab plane": "over 50"}, "hole_density_of_states_mass_mₑ": 6.3, "effective_density_of_valence_states_at_300_K_per_cm3": 4e+20, "valence_top_at": "zone-boundary point k = (0, 0.5, 0)", "distance_to_the_next_valence_band_of_its_spin_eV": 0.55, "distance_to_the_valence_top_of_the_other_spin_eV": 0.22}, "ground_state": {"method": "r²SCAN+rVV10", "program": "dft", "energy_above_hull_meV_per_atom": 133, "magnetic_order": "ferromagnetic", "kind_of_order_is_decided_in_this_method": false}, "notes_on_the_results": {"notes": ["Electrons, whose edge lies at the zone-boundary point k = (0, 0, 0.5): 26.6 mₑ along b, 400 at 10° from the normal to the bc plane and 4800 normal to the ab plane, with a harmonic mean of 75. Their density-of-states mass, that of one band with both spins which would hold as many carriers as all their valleys do, is 11.0 mₑ. At the edge's own wavevector, the next band of its spin lies 1.06 eV higher. Among the states within 0.1 eV of the edge, that vertical distance falls to about 0.94 eV. The other spin's edge lies about 0.96 eV higher.", "Holes, whose edge lies at the zone-boundary point k = (0, 0.5, 0): 3.07 mₑ at 3° from b, 61 at 3° from the normal to the bc plane and 140 at 9° from the normal to the ab plane, with a harmonic mean of 8.58. Their density-of-states mass, that of one band with both spins which would hold as many carriers as all their valleys do, is 6.33 mₑ. At the edge's own wavevector, the next band of its spin lies 0.64 eV lower. Among the states within 0.1 eV of the edge, that vertical distance falls to about 0.55 eV. The other spin's edge lies about 0.22 eV lower.", "HSE06 puts the conduction bottom at Γ, so the electrons' masses may differ from these.", "The gap of these bands, 2.00 eV, is well under HSE06's, 4.38, but HSE06 can overstate the gaps of such compounds, so either may be the nearer.", "The remaining notes are on the crystal's structure and ground state.", "Its volume ends 6% smaller than in the measured structure from which it began. The calculation leaves out thermal and zero-point expansion.", "The magnetic order is undecided, since the lowest states are too close to rank with confidence.", "The gap depends on the order: in r²SCAN+rVV10 and on the same k-points, another state, with opposed spins and no net moment, has a gap that is 0.07 eV wider."], "on_the_method": {"known_error": "We have no test on magnets or on crystals of molecules or on bands as narrow as its electrons' and holes', whose masses depend strongly on the functional, and whose real carriers often hop as small polarons."}}, "run_times": {"this_property": ["r²SCAN+rVV10 single point with band energies, 5 runs (63 atoms, 96 k-points, spin-polarised): from 42 s (bands at 58 k-points) to 4.3 min (bands at 320 k-points) on 16 vCPUs, summing to 9.4 min.", "BoltzTraP2, band interpolation and Boltzmann transport (63 atoms, 3 bands, 318 irreducible k-points): 2 s on 4 vCPUs (AMD EPYC).", "Together these used 2.5 vCPU-hours."]}}